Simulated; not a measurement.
{"formula": "Cs3LaSb2O6", "space_group": "P-3m1", "property": "spin–orbit splittings at the band edges", "method": {"name": "r²SCAN with spin–orbit coupling", "program": "dft", "known_error": "In our tests on 11 semiconductors with no atom heavier than tellurium, r²SCAN's split-off energies were typically 5% under the measured ones (in Carrier and Wei, arXiv:cond-mat/0403409), while its gaps are usually too narrow, and its spin splittings have had only one test against measurement (Sakano et al., arXiv:1205.3005)."}, "notes": ["The bands, and so the gap, were made self-consistent with spin–orbit coupling, with no atom moved.", "The crystal has an inversion, which with time reversal keeps every level twofold, so no band's spins are split.", "The remaining notes are on the crystal's structure and ground state.", "The gap in r²SCAN is typically 20 to 30% too narrow, by our tests."], "structure": {"cell": {"a": 6.403, "c": 7.954}, "sites": [["Cs", "1a", 0, 0, 0], ["Cs", "2d", "1/3", "2/3", 0.3327], ["La", "1b", 0, 0, 0.5], ["Sb", "2d", "1/3", "2/3", 0.7914], ["O", "6i", 0.1784, 0.8216, 0.6772]], "relaxed_in": "r²SCAN", "starting_structure": "a calculated one from the Alexandria database"}, "values": {"r²SCAN_gap_without_the_coupling_eV": 3.42, "r²SCAN_gap_with_the_coupling_eV": 3.37, "valence_top_at": "Γ", "conduction_bottom_at": "Γ", "valence_spin_splitting_meV": 0, "valence_spin_splitting_coefficient_α_eV_Å": 0, "conduction_spin_splitting_meV": 0, "conduction_spin_splitting_coefficient_α_eV_Å": 0}, "ground_state": {"method": "r²SCAN", "program": "dft", "energy_above_hull_meV_per_atom": 0, "magnetic_order": "none"}, "notes_on_the_results": {"notes": ["Without the coupling, neither edge is a threefold level that lies clear of the other bands, so no split-off energy is given."]}, "run_times": {"this_property": ["r²SCAN+SOC single point with band energies (12 atoms, 36 k-points, with a search for the band edges over many further k-points): 7 s on 16 vCPUs (AMD EPYC)."]}}